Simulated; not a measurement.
{"formula": "Ca2AsCl", "space_group": "C2/c", "property": "effective masses", "method": {"name": "r²SCAN+rVV10 without spin–orbit coupling or phonons, as the bare bands' conductivity masses, averaged over each edge's carriers at 300 K", "program": "The DFT code and BoltzTraP2 26.3.1", "known_error": "In our tests against HSE06 with spin–orbit coupling, r²SCAN's mean masses were 8% off for the electrons of 12 semiconductors and 13% off for the holes of nine, which were mostly too light."}, "notes": ["A carrier's mass is the harmonic mean over directions.", "The distance to the next band is the least at one k-point, among the states within 0.1 eV of the edge.", "Coordinates of k are in the reciprocal axes of the conventional cell.", "The remaining notes are on the crystal's structure and ground state.", "The gap in r²SCAN+rVV10 is typically 20 to 30% too narrow, by our tests."], "caution": "The crystal's structure or ground state is in some doubt; see the notes after the results.", "values": {"electron_mass_mₑ": 0.47, "electron_masses_by_direction_mₑ": {"at 8° from the normal to the ab plane": 0.42, "along b": 0.48, "at 8° from a": 0.51}, "electron_density_of_states_mass_mₑ": 1.1, "effective_density_of_conduction_states_at_300_K_per_cm3": 2.9e+19, "conduction_bottom_at": "zone-boundary point k = (0, 1, 0.5)", "distance_to_the_next_conduction_band_eV": 0.0, "hole_mass_mₑ": 0.85, "hole_masses_by_direction_mₑ": {"at 6° from c": 0.43, "along b": 1.4, "at 6° from the normal to the bc plane": 2.0}, "hole_density_of_states_mass_mₑ": 0.94, "effective_density_of_valence_states_at_300_K_per_cm3": 2.3e+19, "valence_top_at": "Γ", "distance_to_the_next_valence_band_eV": 0.16}, "structure": {"cell": {"a": 8.301, "b": 16.575, "c": 7.323, "beta": 124.73}, "sites": [["Ca", "8f", 0.2187, 0.063, 0.2256], ["Ca", "8f", 0.2368, 0.1882, 0.7249], ["As", "4e", 0, 0.1926, 0.25], ["As", "4e", 0, 0.9325, 0.25], ["Cl", "4e", 0, 0.4443, 0.25], ["Cl", "4e", 0, 0.6808, 0.25]], "relaxed_in": "r²SCAN+rVV10", "starting_structure": "a calculated one from the Alexandria database"}, "ground_state": {"method": "r²SCAN+rVV10", "program": "dft", "energy_above_hull_meV_per_atom": 10, "magnetic_order": "none"}, "notes_on_the_results": {"notes": ["The conduction band comes within 0.02 eV of its bottom at Γ too.", "Two bands meet at the conduction bottom, to within 5 meV.", "The remaining notes are on the crystal's structure and ground state.", "The crystal lies 10 meV per atom above another structure of this formula, one from our own calculations in space group I4_1/amd."]}, "run_times": {"this_property": ["r²SCAN+rVV10 single point with band energies, 6 runs (16 atoms, 24 k-points): from 14 s (bands at 44 k-points) to 56 s (bands at 278 k-points) on 16 vCPUs (Intel Xeon), summing to 3.0 min.", "BoltzTraP2, band interpolation and Boltzmann transport (16 atoms, 5 bands, 809 irreducible k-points): 20 s on 4 vCPUs (Intel Xeon).", "Together these used 49 vCPU-minutes."]}}